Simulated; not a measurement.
{"formula": "BaCuZn", "space_group": "P-6m2", "property": "relaxed structure and formation energy", "method": {"name": "r²SCAN", "program": "dft", "known_error": "On alloys and other crystals with few anions or none in our tests, it missed measured formation enthalpies by 0.05 eV per atom and volumes by 1.5% on average. Its competing phases and elements may have used any of our builds. Put on one zero, their energies agreed within 0.13 meV per atom in nine of ten, but about one magnetic run in fifty ended in another state."}, "notes": ["A learned potential took the relaxation's first steps, and DFT finished it. No distortion of lower symmetry was looked for, except any that an order of spins or orbitals brings, so the crystal may be unstable against one.", "The hull is built from a list of measured and predicted phases of these elements, in the same method. Most of those were relaxed by a learned potential and then loosely by DFT, which in a few left the potential's cell as it was.", "In our tests the cohesive energies of 22 transition metals missed by 0.4 eV per atom on average, and a compound carries its elements' errors in proportion.", "The states at the Fermi level are averaged over about 0.1 eV.", "The formation energy is relative to bcc Ba, fcc Cu and hcp Zn."], "structure": {"cell": {"a": 4.46, "c": 4.589}, "sites": [["Ba", "1a", 0, 0, 0], ["Cu", "1d", "1/3", "2/3", 0.5], ["Zn", "1f", "2/3", "1/3", 0.5]], "relaxed_in": "r²SCAN", "before_relaxation": {"source": "a calculated one from the Alexandria database", "space_group": "P-6m2", "cell": {"a": 4.526, "c": 4.595}, "sites": [["Ba", "1a", 0, 0, 0], ["Cu", "1d", "1/3", "2/3", 0.5], ["Zn", "1f", "2/3", "1/3", 0.5]]}}, "values": {"formation_energy_eV_per_atom": -0.094, "energy_above_hull_meV_per_atom": 56, "cohesive_energy_eV_per_atom": 2.56, "band_gap_eV": 0.0, "states_at_fermi_level_per_eV_per_atom": 0.64, "unenhanced_sommerfeld_coefficient_mJ_per_K2_per_mol_of_atoms": 1.51, "density_g_per_cm3": 5.59, "volume_Å3_per_atom": 26.35, "magnetic_order": "none", "dimensions_of_bonding": 3, "is_polar": false, "nearest_neighbours_Å": {"Cu–Zn": 2.58, "Ba–Cu": 3.45}, "neighbours": {"Ba": "6 Cu at 3.45 Å and 6 Zn at 3.45 Å", "Cu": "3 Zn at 2.58 Å and 6 Ba at 3.45 Å", "Zn": "3 Cu at 2.58 Å and 6 Ba at 3.45 Å"}, "lowest_mixture_of_other_formulas": [{"formula": "BaCu2Zn", "space_group": "R-3m", "share_of_atoms": 0.533, "formation_energy_eV_per_atom": -0.129, "structure_is_from": "Alexandria"}, {"formula": "BaCuZn2", "space_group": "P2_1/m", "share_of_atoms": 0.267, "formation_energy_eV_per_atom": -0.194, "structure_is_from": "Alexandria"}, {"formula": "Ba2Zn", "space_group": "I4/mmm", "share_of_atoms": 0.2, "formation_energy_eV_per_atom": -0.149, "structure_is_from": "the Materials Project"}], "energy_above_that_mixture_meV_per_atom": 56}, "notes_on_the_results": {"notes": ["Learned potentials relaxed some other structures of this formula and put them higher, and DFT didn't calculate them. The nearest is in space group Imma, and is estimated to lie about 150 meV per atom higher.", "The relaxed crystal is itself among the listed phases, one from Alexandria.", "No lower state came from starting with parallel or opposed spins."]}, "run_times": {"relaxation_and_ground_state": ["The learned potential PET-MAD, first guess at the structure, which DFT may not use (3 atoms): 10 s on 4 vCPUs (Intel Xeon).", "r²SCAN single point, 8 runs: from 8 s (3 atoms, 8×8×8 k-mesh, light settings) to 37 s (6 atoms, 256 k-points, spin-polarised, light settings) on 4 vCPUs (AMD EPYC), summing to 2.2 min.", "r²SCAN relaxation (3 atoms, 648 k-points, 6 steps): 16 s on 4 vCPUs (AMD EPYC).", "r²SCAN relaxation (3 atoms, 15×15×15 k-mesh, 5 steps): 11 s on 16 vCPUs (AMD EPYC).", "r²SCAN single point with band energies (3 atoms, 9×9×9 k-mesh, bands at 228 k-points): 13 s on 4 vCPUs (AMD EPYC).", "Together these used 14 vCPU-minutes."]}}